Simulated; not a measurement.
{"formula": "La6Ni2Rh", "space_group": "P2_1/c", "property": "Bader charges", "method": {"name": "r²SCAN, with Bader's analysis of the density", "program": "our DFT code", "known_error": "In our tests on over 100 crystals, our DFT code's and VASP's mean charges of an element differed by 0.01 e in the median, and by about 0.3 e at most, in perchlorates, where our DFT code's match a calculation with all the electrons."}, "notes": ["Sites are numbered by element in the order of the structure's list, and are given only where an element's atoms differ by 0.05 e or more.", "A Bader charge is not an oxidation state: in a salt it's usually smaller, and in an alloy it also counts how the atoms share the space.", "Our own script averages the atoms' charges, and gives any maximum of the density on a bond between two like atoms of a non-metal or metalloid to those atoms.", "Electrons between the atoms, as in an electride, count as an atom's unless the density has a maximum there."], "structure": {"cell": {"a": 6.853, "b": 7.308, "c": 12.32, "beta": 119.69}, "sites": [["La", "4e", 0.0827, 0.0694, 0.2502], ["La", "4e", 0.2701, 0.6774, 0.0881], ["La", "4e", 0.4013, 0.1824, 0.0742], ["Ni", "4e", 0.3303, 0.1067, 0.7829], ["Rh", "2a", 0, 0, 0]], "relaxed_in": "r²SCAN", "starting_structure": "a calculated one from the Alexandria database"}, "values": {"mean_charges_e": {"La": 0.84, "Ni": -1.64, "Rh": -1.74}, "charges_of_unlike_sites_e": {"La1": 0.85, "La2": 0.77, "La3": 0.89}, "mean_basin_volumes_Å3": {"La": 30.4, "Ni": 28.1, "Rh": 29.3}}, "ground_state": {"method": "r²SCAN", "program": "our DFT code", "energy_above_hull_meV_per_atom": 51, "magnetic_order": "none"}, "run_times": {"this_property": ["Our DFT code, r²SCAN single point with Bader charges (18 atoms, 180 k-points): 40 s on 16 vCPUs (Intel Xeon)."]}}